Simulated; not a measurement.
{"fragment": "Rh", "formula": "Rh", "face": "Rh(211)", "about": "Part of a network of reactions for the thermal atomic layer deposition of Rh on itself. The slab was cut from the crystal at rev-vdW-DF2's lattice (a = 3.811 Å), and is 8.4 Å thick, with its lowest 50% of atoms held. It has (111) terraces three atoms wide, between (100) steps. In rev-vdW-DF2's tests of this slab with Cl, CO and an adatom, a finer k-mesh than the energies' moved an energy of adsorption by up to 0.02 eV (1.3%), a wider cell (where the site was the same) by 0.006 eV (0.4%), and more held layers by 0.03 eV (1.7%), where the percentages are of those energies' mean size. The clean slab has no moment in rev-vdW-DF2, but r²SCAN+rVV10 has a magnetic state that is 2 meV an atom lower, which isn't used.", "method": "Plane-wave PAW DFT. rev-vdW-DF2 made the structures and vibrations, from starts that learned potentials proposed, and r²SCAN+rVV10, optB88-vdW and RPBE are single points on those structures. optB88-vdW is close kin to rev-vdW-DF2, so their agreement shows little, and RPBE has no dispersion, so it binds large fragments too weakly. A star marks what is adsorbed. Each fragment is alone in its cell on a clean face, where a film that grows is crowded and rough. Energies are electronic, with no zero-point energy unless they say so. The slab is Rh72, with its lowest 36 atoms held, in a cell of 1.07 nm² by 22.5 Å, with a dipole correction. Its k-mesh is 2×2 shifted for structures and 3×3 for energies, which are extrapolated from a Gaussian smearing of 0.2 eV. Each energy had a search for lower electronic states. rev-vdW-DF2's also tested for a magnet, and the other methods have spin only where it found one. Free molecules and solids were relaxed in rev-vdW-DF2 too, in cells and meshes of their own, and each method has one cutoff for them and the slab. Atoms count as bonded within 1.22 times the sum of their covalent radii plus 0.1 Å, and hollows of different stacking aren't told apart. Wavenumbers are with the slab held still, so by the reduced mass the stretch of a bond to one of its atoms is too low, by up to about half where that atom is much the lighter.", "search": "The learned potential PET-MAD relaxed 32 starts, which were made by docking it at random sites. Another learned potential relaxed 48 more starts. DFT relaxed 2 of the proposed structures.", "known_errors": ["Against 9 binding energies of H, O and small molecules on Ru, Rh and Ir, derived from measurements, the mean absolute error was 0.33 eV (29% of the mean size) in rev-vdW-DF2, 0.49 (43%) in r²SCAN+rVV10, 0.33 (29%) in optB88-vdW and 0.29 (25%) in RPBE. In rev-vdW-DF2, all of them were too strong. RPBE's error is mostly that of NH₃ and two alkanes, which it binds too weakly or not at all. In rev-vdW-DF2, 7 differences between them of over 0.2 eV (0.61 on average) were 25% off, and 100% had the right sign. So rev-vdW-DF2 missed our pass mark (0.2 eV and 25%, with differences under 50% off and 85% right in sign). Trends between faces are barely tested. No measured case had a halogen, a precursor or a large ligand, or was on Mo or a compound.", "A random 75 early fragments were searched again, about three times as hard and from another seed. In rev-vdW-DF2 that found a state over 0.1 eV lower (3% of a mean formation energy) in 6 of them, by at most 0.8 eV. The larger ones among them had had about 50 to 65 starts on PET-MAD, where later ones have 112."], "formation_energy_eV": {"reaction": "Rh(solid) → Rh*", "rev-vdW-DF2": 0.4, "r²SCAN+rVV10": 0.39, "optB88-vdW": 0.38, "RPBE": 0.34, "range": "0.06 eV, 16% of their mean size (0.02 eV without RPBE)", "signs": "agree"}, "in_rev-vdW-DF2": {"bonded": "Rh to 5 Rh", "bonds_to_the_slab_Å": {"Rh1–Rh(s)": [2.53, 2.53, 2.6, 2.6, 2.68]}, "bader_charge_e": -0.01, "work_function_eV": {"clean": 5.15, "with_it": 5.05}, "d_band_centre_of_the_bonded_atoms_when_clean_eV": -1.76, "largest_move_of_a_slab_atom_Å": 0.06, "wavenumbers_cm-1": "117 122 176", "poses_and_their_eV_above_it_on_the_structures_mesh": [["Rh to 5 Rh", 0.0], ["Rh to 4 Rh", 0.72]], "structure_Å": "Rh1 0.00 0.00 0.73; Rh(s) 1.15 -0.78 -1.39; Rh(s) -1.00 0.97 -1.39; Rh(s) 1.45 1.78 -0.66; Rh(s) -2.38 -0.78 0.02; Rh(s) -0.29 -2.49 0.02"}, "run_times": ["a search for a fragment's poses with the learned potential PET-MAD (73 atoms): 68 s on 16 vCPUs (Intel Xeon).", "relaxations with a learned potential, and not DFT (73 atoms): 4 s on one shared H100.", "rev-vdW-DF2 relaxation of a slab, 3 runs (72 to 73 atoms): 34 to 113 s each on 16 vCPUs (AMD EPYC).", "rev-vdW-DF2 single point on a slab, with a search for lower electronic states, 3 runs (72 to 73 atoms): 15 to 384 s each on 16 vCPUs (AMD EPYC, Intel Xeon).", "r²SCAN+rVV10 single point on a slab, with a search for lower electronic states, 2 runs (72 to 73 atoms): 139 to 191 s each on 16 vCPUs (AMD EPYC, Intel Xeon).", "optB88-vdW single point on a slab, with a search for lower electronic states, 2 runs (72 to 73 atoms): 33 to 51 s each on 16 vCPUs (AMD EPYC).", "RPBE single point on a slab, with a search for lower electronic states, 2 runs (72 to 73 atoms): 38 to 64 s each on 16 vCPUs (AMD EPYC, Intel Xeon).", "rev-vdW-DF2 force constants of an adsorbate by finite differences in the DFT code (73 atoms): 108 s on 16 vCPUs (AMD EPYC)."]}